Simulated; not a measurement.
{"formula": "ZrTi3Zn8", "space_group": "P3m1", "property": "electric field gradients and quadrupole couplings", "method": {"name": "r²SCAN", "program": "dft", "known_error": "In our tests on 74 crystals, none a known magnet or with a U, 83 quadrupole couplings lay typically 10% from the measured ones, but small ones can be far off, and in four salts with nearly degenerate d orbitals Fe's Mössbauer splittings were mostly 1.6 to 3 times too large."}, "notes": ["The gradients are for atoms at rest. Vzz is the tensor's principal value of largest size. A coupling is the size of eQVzz/h, for the isotope's tabulated quadrupole moment Q (Stone, IAEA, INDC(NDS)-0833, 2021). A site's number counts its element's sites in the structure's order.", "The gradients are those of the magnetic state, whose order, uneven filling of the orbitals or slight distortion can give a site a gradient or an asymmetry that the structure's symmetry forbids. Where it makes a site's atoms differ, the largest is given. An NQR line leaves out the hyperfine field of that order, which would split it.", "The remaining notes are on the crystal's structure and ground state.", "r²SCAN can give a metal moments that are too large, or that the real one lacks, and can choose the wrong order."], "caution": "Some of these results are doubtful; see the notes after them.", "structure": {"cell": {"a": 5.074, "c": 8.198}, "sites": [["Zr", "1a", 0, 0, 0], ["Ti", "1a", 0, 0, 0.3723], ["Ti", "1b", "1/3", "2/3", 0.5008], ["Ti", "1b", "1/3", "2/3", 0.8642], ["Zn", "1c", "2/3", "1/3", 0.4364], ["Zn", "1c", "2/3", "1/3", 0.9349], ["Zn", "3d", 0.4954, 0.5046, 0.1887], ["Zn", "3d", 0.8377, 0.1623, 0.6821]], "relaxed_in": "r²SCAN", "starting_structure": "a calculated one from the Alexandria database"}, "values": {"sites": {"Zr": {"Vzz_1e21_V_per_m2": -0.39, "asymmetry": 0.0, "isotope": "91Zr", "quadrupole_coupling_size_MHz": 1.66, "highest_NQR_line_MHz": 0.498}, "Ti1": {"Vzz_1e21_V_per_m2": -0.83, "asymmetry": 0.0, "isotope": "49Ti", "quadrupole_coupling_size_MHz": 4.97, "highest_NQR_line_MHz": 1.06}, "Ti2": {"Vzz_1e21_V_per_m2": -0.1, "asymmetry": 0.0, "isotope": "49Ti", "quadrupole_coupling_size_MHz": 0.59, "highest_NQR_line_MHz": 0.126}, "Ti3": {"Vzz_1e21_V_per_m2": 0.77, "asymmetry": 0.0, "isotope": "49Ti", "quadrupole_coupling_size_MHz": 4.57, "highest_NQR_line_MHz": 0.98}, "Zn1": {"Vzz_1e21_V_per_m2": 1.31, "asymmetry": 0.0, "Vzz_axis": "along c", "isotope": "67Zn", "quadrupole_coupling_size_MHz": 3.87, "highest_NQR_line_MHz": 1.16}, "Zn2": {"Vzz_1e21_V_per_m2": 2.55, "asymmetry": 0.0, "Vzz_axis": "along c", "isotope": "67Zn", "quadrupole_coupling_size_MHz": 7.51, "highest_NQR_line_MHz": 2.25}, "Zn3": {"Vzz_1e21_V_per_m2": 2.54, "asymmetry": 0.7, "Vzz_axis": "at right angles to c", "isotope": "67Zn", "quadrupole_coupling_size_MHz": 7.49, "highest_NQR_line_MHz": 2.08}, "Zn4": {"Vzz_1e21_V_per_m2": 2.43, "asymmetry": 0.03, "Vzz_axis": "at 31° to its shortest bond (to Zn)", "isotope": "67Zn", "quadrupole_coupling_size_MHz": 7.18, "highest_NQR_line_MHz": 2.15}}}, "ground_state": {"method": "r²SCAN", "program": "dft", "energy_above_hull_meV_per_atom": 4, "magnetic_order": "ferromagnetic"}, "notes_on_the_results": {"notes": ["At Zr, Ti1, Ti2 and Ti3, a coarser mesh of k-points may change the gradient by up to a quarter, or by 0.04 × 10²¹ V/m² where it is small."]}, "run_times": {"this_property": ["r²SCAN single point with electric field gradients, 2 runs (12 atoms, spin-polarised): 43 s (576 k-points) and 69 s (1,352 k-points) on 16 vCPUs (AMD EPYC)."]}}